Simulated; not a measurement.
{"formula": "HgCr2Se4", "space_group": "Fd-3m", "property": "relaxed structure and ground state", "method": {"name": "vdW-DF2", "program": "VASP 6.6.1", "in_general": "The crystal is relaxed with density functional theory in VASP, a plane-wave PAW code, using vdW-DF2, a nonlocal van der Waals functional, with spin. DFT starts from a learned potential's guess (PET-MAD or PET-OMat) where that lies near the starting structure, and from the starting structure too where the guess goes far. A few collinear magnetic orders are tried wherever a moment survives, and the relaxation keeps the starting symmetry unless such an order lowers it. All this is at 0 K, for perfectly ordered crystals, without zero-point energy, spin–orbit coupling or a Hubbard U. VASP gives the energies, forces and stresses, and our own optimiser moves the atoms and the cell, with the stress corrected for the finite cutoff.", "caveats": ["This functional's exchange is a GGA's, which makes a magnetic insulator's gap far too narrow, or closes it. In our test rev-vdW-DF2 gave NiCl₂ 1.0 eV, where HSE06 gave 4.2.", "The ground state's runs didn't search the filling of the open d or f shell, so a state of lower energy, perhaps with a gap, may have been missed."]}, "notes": ["This functional's exchange is a GGA's, which makes a magnetic insulator's gap far too narrow, or closes it. In our test rev-vdW-DF2 gave NiCl₂ 1.0 eV, where HSE06 gave 4.2."], "structure": {"origin_choice": 2, "cell": {"a": 11.231}, "sites": [["Hg", "8a", 0.125, 0.125, 0.125], ["Cr", "16d", 0.5, 0.5, 0.5], ["Se", "32e", 0.2667, 0.2667, 0.2667]], "relaxed_in": "vdW-DF2", "starting_structure": "a calculated one from the Materials Project", "before_relaxation": {"space_group": "Fd-3m", "origin_choice": 2, "cell": {"a": 10.838}, "sites": [["Hg", "8a", 0.125, 0.125, 0.125], ["Cr", "16d", 0.5, 0.5, 0.5], ["Se", "32e", 0.2655, 0.2655, 0.2655]]}}, "values": {"volume_Å3_per_atom": 25.3, "density_g_per_cm3": 5.82, "formation_energy_eV_per_atom": -0.413, "band_gap_eV": 0.0, "magnetic_order": "ferromagnetic", "net_spin_moment_μB_per_formula_unit": 5.99, "largest_atomic_spin_moment_μB": 2.92}, "notes_on_the_results": {"notes": ["Relaxed HgCr₂Se₄: space group Fd-3m, 14 atoms in the primitive cell, 25.30 Å³ per atom, 5.82 g/cm³", "Neighbours: Hg has 4 Se at 2.76 Å [HgSe₄ tetrahedron]. Cr has 6 Se at 2.63 Å [CrSe₆ octahedron, angles 82 to 98°]. Se has 3 Cr at 2.63 Å and 1 Hg at 2.76 Å. The shortest Cr–Cr distance is 3.97 Å.", "Formation energy: −0.413 eV per atom, from fcc Hg (space group Fm-3m, not its usual form), antiferromagnetic bcc Cr (space group Im-3m) and trigonal Se (space group P3_121).", "Magnetism: ferromagnetic, with a net moment of 5.99 μB per formula unit (μ₀M = 0.394 T). The moments within atomic spheres, whose radii are about 0.4 of each atom's shortest bond and so grow with it, are Cr 2.92, Se −0.09 μB.", "This is the lowest state found from six collinear starts. On the structure relaxed from parallel spins, rougher runs with fewer k-points give the states these energies in meV per Cr, by the share of Cr–Cr pairs that are opposed: parallel, 0; 1/4 at 3.97 Å and half at 6.88 Å, +12.7; 1/3 at 3.97 Å and 2/3 at 6.88 Å, +15.8; 2/3 at 3.97 Å and 1/3 at 6.88 Å, +39. With the full k-points, and relaxed only where that promised a gain, the best other state lies 12.8 meV per Cr higher. The gap depends on that small lead: on the k-points of the final runs in vdW-DF2, the opposed order at +12.8 meV per Cr has a gap of about 0.3 eV, where this one has none. The list leaves out further states, from +46 up.", "Band gap (vdW-DF2): none, as the valence and conduction bands overlap, by at least 0.08 eV. The density of states at the Fermi level, averaged over about 0.1 eV, is under 0.02 per eV per atom. It is a half-metal: the majority spin has a gap of 0.29 eV, with the Fermi level 0.13 eV above the gap's lower edge."]}, "run_times": {"this_calculation": ["VASP, vdW-DF2 single point, 6 runs (14 atoms): from 64 s (4×4×4 k-mesh, light settings) to 2.6 min (4×4×4 k-mesh, spin-polarised, light settings) on 16 vCPUs, summing to 11 min.", "VASP, vdW-DF2 single point, 4 runs (28 atoms, spin-polarised): from 5.3 min (32 k-points, light settings) to 8.9 min (64 k-points) on 32 vCPUs, summing to 28 min.", "The learned potential PET-OMat, finite-difference Hessian to precondition DFT's relaxation (14 atoms): 7 s on 4 vCPUs (AMD EPYC).", "VASP, vdW-DF2 relaxation (14 atoms, 4×4×4 k-mesh, spin-polarised, 4 steps): 9.8 min on 16 vCPUs (AMD EPYC).", "VASP, vdW-DF2 single point with band energies (14 atoms, 128 k-points, bands at 110 k-points, spin-polarised): 14 min on 16 vCPUs (AMD EPYC).", "Together these used 24 vCPU-hours."]}}